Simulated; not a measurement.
{"formula": "CdS", "space_group": "F-43m", "property": "point defect", "of": {"defect": "O on S's site"}, "method": {"name": "HSE06 supercell at one k-point, with the atoms relaxed from where r²SCAN left them after a search in PBEsol, and corrected for its size, with r²SCAN's changes of energy in a larger supercell of 128 atoms", "program": "VASP 6.6.1, with our DFT code for the band gap and the permittivities, and pydefect 0.10.1 for the correction", "known_error": "This sort of defect wasn't checked systematically, but donors' levels deeper than 0.1 eV were 0.3 eV from measured ones on average, and anion vacancies' 0.5 eV; those tests had no larger supercell and no relaxation in the hybrid."}, "notes": ["An electron that might trap itself beside it wasn't sought. Only the nearest neighbours are listed, so longer bonds may be left out.", "The remaining notes are on the crystal's structure and ground state.", "The gap in r²SCAN is typically 20 to 30% too narrow, by our tests."], "caution": "Some of these results are doubtful; see the notes after them.", "structure": {"cell": {"a": 5.878}, "sites": [["Cd", "4a", 0, 0, 0], ["S", "4c", 0.25, 0.25, 0.25]], "relaxed_in": "r²SCAN", "starting_structure": "a measured one from the Crystallography Open Database"}, "values": {"host_band_gap_eV": 2.11, "stable_charges": [0], "transition_levels": []}, "ground_state": {"method": "r²SCAN", "program": "our DFT code", "energy_above_hull_meV_per_atom": 0, "magnetic_order": "none"}, "notes_on_the_results": {"notes": ["Charges from +2 to −2 were calculated, in a supercell of 54 atoms whose images lie 12.5 Å apart. There, at one mean-value k-point, away from Γ, VASP relaxed 15 defect structures with PBEsol, and then, with r²SCAN, the best at each charge that the defect held. A relaxation stops, often at its first step in the second functional, once it is predicted to gain under 4 meV more in the first or 8 meV in the second, and that gain is counted. One that runs out of steps may have up to 50 meV left. The size correction (after Kumagai and Oba) uses a static permittivity of 9.1.", "VASP then relaxed the perfect cell and five of the defect's structures in HSE06, on the same lattice. The perfect cell's atoms hardly moved. The valence-band top is the perfect cell's highest level, moved by r²SCAN's step from its k-point to the true top, and the gap of 2.1 eV is HSE06's by our DFT code.", "With r²SCAN, VASP also relaxed the states that are stable or nearly so in a larger supercell, of 128 atoms whose images lie 16.6 Å apart, and corrected them likewise. That changed their energies by −0.07 eV at 0. HSE06 wasn't run in that cell, and its energies at those charges are given the same changes.", "The defect is neutral at every Fermi level, with no level found in the gap. No positive state was found to be stable in the gap (though the crossing (+2/0) lies only 0.06 eV inside the valence band). No negative state was found to be stable in the gap.", "Counting from the valence-band top, the study from r²SCAN's energies, in the same gap, has no level in the gap.", "At a charge of 0, it has 4 Cd at 2.28 Å, where S had 4 Cd at 2.55 Å.", "At a charge of +2 it can rearrange, but the best such structure that was found misses being stable by 0.12 eV where it comes nearest: it has 1 S at 1.65 Å and 2 Cd at 2.37 Å, where S had 4 Cd at 2.55 Å, and lies 1.4 Å off the site, and one S atom has moved 1.5 Å towards the defect's site.", "The defect's own relaxation in HSE06 gained 0.01 eV at +2, 0.01 eV at +1, 0.00 eV at 0, 0.00 eV at −1 and 0.01 eV at −2.", "Another form of this crystal is 3 meV per atom lower, so this one may be unstable to a distortion that this supercell can't hold."]}, "run_times": {"this_property": ["Our DFT code, r²SCAN single point (2 atoms, 6×6×6 k-mesh): 3 s on 4 vCPUs (AMD EPYC).", "Our DFT code, HSE06 single point (2 atoms, 6×6×6 k-mesh): 4 s on 16 vCPUs (AMD EPYC).", "Our DFT code, r²SCAN single point with band energies (2 atoms, 7×7×7 k-mesh, bands at 4 k-points): 4 s on 4 vCPUs (AMD EPYC).", "Our DFT code, r²SCAN DFPT Γ-point phonons, permittivity and Born charges with their ground state (2 atoms, 7×7×7 k-mesh, 9×9×9 k-mesh for the density and further k-points of its own for the field's response): 11 s on 4 vCPUs (AMD EPYC).", "pydefect, finite-size charge corrections, 21 runs: 2 to 3 s each on 4 vCPUs (AMD EPYC), summing to 45 s.", "Its runs, timed or not, include those on the perfect crystal, and the semilocal search for the defect's structures."]}}